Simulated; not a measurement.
{"material": "amorphous C₇₈H₂₂ at 2.362 g/cm³", "family": "covalent amorphous films", "design": {"base": "C", "second": "H", "second_percent": 22, "third": null, "third_percent": 0, "fourth": null, "fourth_percent": 0, "packing": 79}, "nominal_atomic_percent": {"C": 78.0, "H": 22.0}, "method": "One cell of this glass, which learned potentials quenched from the melt and DFT then relaxed. One cell's values scatter about the glass's. Springs hindered gas molecules from forming while it was hot, and where there is Si they also hinder any O from bonding to C or H. The density is an input. So fast a quench leaves far more dangling bonds than a real film has, and the composition may really crystallise or unmix. VASP then calculated the cells in r²SCAN+rVV10 at one k-point, without spin. A cell counts as relaxed if no force is over 0.15 eV/Å. A learned potential proposes how the ions follow a strain or a field, and directions in which it slides are pinned. That can leave one cell's modulus a fifth too high. The moduli are Voigt's averages, an upper bound. Neighbours are counted within 0.4 Å of the sum of their covalent radii but not across four-membered rings, and their means are over the atoms other than hydrogen. The mean bond length averages each kind of bond's median, and leaves out bonds to hydrogen. The formation energy is from the elements' crystals and molecules, whose runs had their own cutoff and k-meshes, with no correction. The electrons' responses are plain r²SCAN's. The spectrum is of independent electrons on a finer mesh, with the empty bands raised by HSE06's shift. The index is at 633 nm, from ε∞ in a finite field, with that spectrum's dispersion. A defect's absorption can pull a cell's index below √ε∞.", "check_against_measurements": {"summary": "Against measurements on deposited films, at their measured densities, this method's mean error, and its root-mean-square error in a change, were: Young's modulus 15% high and 31% (9 cases, and 4 with no value); index 31% high and 76% (10 cases, and 7 with no value); dielectric constant κ 4% low and 23% (13 cases, and 1 with no value). Over amorphous materials of all sorts, they were 1% high and 2% for 50 bond lengths, and 1% high and 13% for 53 coordination numbers. The index did no better than predicting no change. No formation energy or thermal conductivity was compared.", "properties": {"Young's modulus": {"bar": "missed, with an error in a change of 31%, against a bar of 22% and 143% for predicting no change", "least_change_taken_as_resolved": "37%"}, "dielectric constant κ": {"bar": "missed, with an error in a change of 23%, against a bar of 15% and 40% for predicting no change", "least_change_taken_as_resolved": "27%"}, "mean bond length": {"bar": "missed, with an error in a change of 2.7% among films, against a bar of 2% and 22% for predicting no change", "least_change_taken_as_resolved": "4%"}, "mean coordination number": {"bar": "missed, with an error in a change of 13% (15% among films), against a bar of 10% and 69% for predicting no change", "least_change_taken_as_resolved": "17%"}}, "failed": {"refractive index": "an error in a change of 76%, against a bar of 3.5% and 18% for predicting no change"}}, "atoms_in_the_cell": {"C": 92, "H": 26}, "density_g_per_cm3": 2.362, "youngs_modulus_gpa": 272.476, "mean_coordination": 3.326, "mean_bond_length_angstrom": 1.48, "formation_energy_ev_per_atom": 0.426, "pressure_gpa": 8.686, "bulk_modulus_gpa": 195.468, "shear_modulus_gpa": 107.471, "failures": [], "structure_from_the_learned_potential": {"cubic_cell_side_angstrom": 9.265, "positions_angstrom": {"C": [[0.836, 0.164, 4.939], [3.144, 0.768, 2.731], [8.206, 3.572, 4.22], [8.394, 4.779, 5.174], [1.612, 0.38, 2.608], [2.268, 6.754, 1.571], [4.72, 1.913, 4.577], [6.14, 5.622, 4.503], [6.153, 7.927, 3.466], [7.531, 8.202, 4.052], [4.409, 4.357, 8.936], [3.906, 2.96, 8.946], [3.056, 0.518, 8.102], [5.196, 4.936, 6.65], [6.045, 3.052, 2.679], [4.996, 8.536, 3.918], [6.958, 2.851, 4.746], [3.014, 5.635, 7.245], [5.035, 5.284, 5.295], [3.776, 5.105, 0.773], [5.616, 8.382, 0.626], [7.063, 2.278, 2.217], [5.768, 2.634, 4.046], [5.779, 4.444, 2.225], [2.797, 5.995, 0.479], [8.653, 3.987, 2.597], [8.617, 5.29, 7.562], [0.264, 8.772, 6.189], [2.65, 5.697, 5.782], [2.701, 6.6, 2.891], [7.814, 0.44, 3.889], [3.107, 8.952, 6.905], [0.297, 0.173, 7.393], [9.114, 0.449, 0.81], [9.111, 1.107, 4.189], [7.958, 7.203, 5.154], [7.771, 0.149, 1.494], [7.95, 3.028, 7.061], [4.033, 0.131, 6.05], [0.88, 1.461, 7.627], [5.177, 8.59, 8.453], [8.578, 4.834, 8.927], [6.486, 8.675, 7.691], [2.438, 2.584, 4.237], [0.39, 6.832, 0.306], [8.171, 5.275, 1.906], [2.093, 1.56, 8.244], [1.205, 7.654, 1.177], [3.442, 1.785, 3.818], [8.838, 9.229, 8.604], [0.675, 1.523, 2.791], [3.545, 5.564, 3.306], [6.831, 4.831, 1.123], [4.31, 0.572, 8.599], [7.507, 8.8, 8.57], [3.752, 5.449, 4.739], [6.967, 8.882, 0.613], [6.002, 6.857, 2.509], [4.201, 4.974, 7.577], [0.217, 2.698, 7.167], [8.966, 7.428, 6.15], [5.988, 5.641, 3.101], [7.17, 2.908, 8.36], [4.831, 8.523, 5.266], [2.637, 7.828, 3.754], [4.907, 1.856, 9.054], [0.889, 4.018, 2.778], [5.894, 1.888, 6.699], [4.801, 1.427, 5.912], [1.027, 8.958, 1.408], [0.102, 1.88, 1.378], [7.003, 2.455, 6.063], [0.005, 6.537, 7.196], [0.851, 2.858, 5.836], [6.047, 2.168, 8.128], [7.333, 0.911, 2.67], [3.759, 8.679, 3.089], [2.602, 2.785, 8.725], [1.362, 8.613, 3.752], [0.994, 6.716, 8.249], [7.46, 5.929, 4.974], [1.168, 2.737, 3.507], [8.225, 2.895, 1.495], [8.934, 5.704, 0.676], [8.202, 4.43, 6.601], [0.094, 2.615, 4.586], [2.186, 2.94, 5.6], [5.893, 7.011, 1.106], [7.674, 3.748, 0.24], [6.355, 6.005, 0.356], [2.273, 6.17, 8.333], [4.139, 4.674, 2.147]], "H": [[2.669, 7.979, 6.794], [8.164, 7.818, 3.232], [1.987, 3.672, 8.753], [1.417, 4.119, 1.832], [3.938, 8.185, 2.15], [6.617, 8.717, 6.631], [5.302, 1.843, 0.813], [4.533, 7.782, 8.1], [1.65, 0.78, 5.295], [0.142, 5.174, 5.055], [2.987, 7.612, 4.741], [5.394, 7.786, 5.819], [1.166, 4.875, 3.384], [5.001, 8.931, 1.312], [2.943, 2.994, 6.362], [6.18, 4.636, 6.964], [3.753, 3.657, 2.281], [0.949, 2.342, 0.878], [3.505, 1.1, 1.756], [5.466, 4.269, 9.074], [1.896, 4.912, 5.647], [2.069, 6.588, 5.572], [0.582, 3.475, 7.827], [8.079, 6.094, 2.602], [6.423, 6.084, 8.548], [0.574, 7.939, 3.438]]}}, "structure_relaxed_by_dft": {"cubic_cell_side_angstrom": 9.265, "positions_angstrom": {"C": [[0.846, 0.179, 4.917], [3.16, 0.76, 2.717], [8.229, 3.581, 4.207], [8.435, 4.776, 5.165], [1.626, 0.382, 2.592], [2.261, 6.743, 1.586], [4.72, 1.924, 4.576], [6.147, 5.571, 4.525], [6.151, 7.984, 3.452], [7.529, 8.21, 4.058], [4.413, 4.361, 8.944], [3.907, 2.954, 8.953], [3.019, 0.502, 8.139], [5.198, 4.892, 6.66], [6.051, 3.048, 2.672], [5.0, 8.531, 3.954], [6.972, 2.864, 4.737], [3.051, 5.697, 7.262], [5.05, 5.219, 5.29], [3.767, 5.101, 0.778], [5.596, 8.376, 0.611], [7.077, 2.269, 2.211], [5.782, 2.633, 4.04], [5.766, 4.441, 2.223], [2.799, 5.993, 0.483], [8.666, 3.985, 2.591], [8.621, 5.309, 7.565], [0.321, 8.755, 6.175], [2.674, 5.74, 5.801], [2.656, 6.579, 2.903], [7.809, 0.456, 3.909], [3.075, 8.961, 6.934], [0.314, 0.167, 7.388], [9.106, 0.448, 0.811], [9.121, 1.136, 4.175], [7.975, 7.19, 5.147], [7.75, 0.127, 1.49], [7.942, 3.048, 7.061], [4.021, 0.134, 6.065], [0.87, 1.465, 7.643], [5.159, 8.58, 8.44], [8.615, 4.81, 8.934], [6.469, 8.675, 7.666], [2.458, 2.601, 4.223], [0.405, 6.827, 0.297], [8.173, 5.272, 1.91], [2.069, 1.554, 8.286], [1.234, 7.657, 1.148], [3.455, 1.804, 3.789], [8.824, 9.244, 8.582], [0.678, 1.517, 2.797], [3.53, 5.551, 3.323], [6.83, 4.824, 1.134], [4.298, 0.563, 8.585], [7.493, 8.786, 8.544], [3.749, 5.427, 4.73], [6.957, 8.863, 0.59], [5.979, 6.878, 2.517], [4.208, 4.968, 7.59], [0.22, 2.704, 7.157], [9.012, 7.406, 6.111], [5.989, 5.674, 3.117], [7.173, 2.908, 8.365], [4.788, 8.474, 5.315], [2.624, 7.825, 3.757], [4.907, 1.844, 9.043], [0.905, 4.024, 2.758], [5.878, 1.915, 6.694], [4.782, 1.44, 5.907], [1.039, 8.961, 1.378], [0.099, 1.872, 1.384], [6.988, 2.49, 6.06], [0.017, 6.536, 7.198], [0.861, 2.878, 5.829], [6.052, 2.163, 8.126], [7.312, 0.886, 2.665], [3.76, 8.663, 3.113], [2.599, 2.787, 8.757], [1.357, 8.621, 3.733], [1.004, 6.74, 8.251], [7.469, 5.9, 5.006], [1.186, 2.751, 3.496], [8.231, 2.894, 1.496], [8.934, 5.695, 0.672], [8.208, 4.455, 6.59], [0.114, 2.633, 4.572], [2.193, 2.962, 5.594], [5.859, 7.007, 1.101], [7.686, 3.738, 0.25], [6.365, 6.016, 0.364], [2.314, 6.238, 8.341], [4.141, 4.67, 2.156]], "H": [[2.664, 7.975, 6.823], [8.172, 7.838, 3.23], [1.982, 3.679, 8.775], [1.423, 4.126, 1.802], [3.958, 8.164, 2.177], [6.562, 8.799, 6.605], [5.293, 1.809, 0.809], [4.528, 7.755, 8.095], [1.666, 0.791, 5.276], [0.178, 5.182, 5.038], [2.939, 7.629, 4.757], [5.225, 7.639, 5.854], [1.184, 4.887, 3.357], [4.989, 8.944, 1.297], [2.959, 3.039, 6.352], [6.177, 4.607, 7.001], [3.736, 3.655, 2.304], [0.946, 2.339, 0.884], [3.539, 1.063, 1.735], [5.474, 4.271, 9.076], [1.917, 4.945, 5.719], [2.076, 6.619, 5.583], [0.578, 3.48, 7.825], [8.11, 6.095, 2.609], [6.471, 6.104, 8.555], [0.555, 7.956, 3.425]]}}, "run_times": ["melt and quenches on learned NEPs in LAMMPS, and an anneal on PET-MAD-S 1.6, 6 runs (118 to 119 atoms): 8,725 to 8,831 s each on 4 vCPUs (AMD EPYC).", "r²SCAN+rVV10 relaxation in VASP, 6 runs (118 to 119 atoms): 269 to 515 s each on 16 vCPUs (AMD EPYC, Intel Xeon).", "r²SCAN response to a field in VASP, with no result, 2 runs: 39 to 5,565 s each on 16 vCPUs (AMD EPYC, Intel Xeon).", "r²SCAN+rVV10 elastic constants in VASP, 6 runs (118 to 119 atoms): 568 to 1,005 s each on 16 vCPUs (AMD EPYC, Intel Xeon).", "HSE06 levels in VASP, 4 runs (118 atoms): 60 to 506 s each on 16 vCPUs (AMD EPYC).", "r²SCAN optical spectrum in VASP, 4 runs (118 atoms): 267 to 512 s each on 16 vCPUs (AMD EPYC).", "r²SCAN response to a field in VASP, 2 runs (118 atoms): 1,369 to 1,785 s each on 16 vCPUs (AMD EPYC, Intel Xeon).", "r²SCAN+rVV10 force constants in VASP (118 atoms): 422 s on 16 vCPUs (Intel Xeon).", "a step, with no result: 9,843 s on 16 vCPUs (AMD EPYC)."]}